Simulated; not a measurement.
{"formula": "Mg3MnO4", "space_group": "Pmmm", "property": "refractive index and optical absorption", "method": {"name": "r²SCAN+U by independent particles, moved to HSE06's gap, without excitons, local fields, phonons or spin–orbit coupling", "program": "dft", "known_error": "We have no test on magnets, and in our tests on 54 other crystals with direct gaps over 1.2 eV, it missed the refractive index measured below the gap by 3% on average."}, "notes": ["In a magnet one shift for all transitions is crude, and those within an ion's own shell, which colour many such crystals, are missing.", "The onsets share the error of HSE06's gap. In our tests on eight chalcogenides of divalent manganese, HSE06 missed the measured gap by 0.3 eV on average, and was about 1 eV too narrow in the one oxide.", "The remaining notes are on the crystal's structure and ground state.", "In our tests on oxides of divalent Mn or Ni, the gap in r²SCAN with a U was mostly too narrow, by up to 1.8 eV.", "r²SCAN+U can choose the wrong magnetic order, or give one to a crystal that really has none."], "values": {"refractive_index_at_long_wavelengths": 1.8, "electronic_permittivity": 3.22, "refractive_index_at_589_nm": 1.82, "refractive_index_at_589_nm_by_polarisation": {"along a": 1.81, "along b": 1.83, "along c": 1.82}, "birefringence_at_long_wavelengths": 0.021, "birefringence_at_589_nm": 0.023, "abbe_number": 46, "onset_of_direct_absorption_at_1_per_μm_eV": 4.88, "onset_above_band_gap_eV": 0.99, "onset_of_direct_absorption_at_10_per_μm_eV": 5.63, "direct_absorption_at_589_nm_per_μm": 0, "efficiency_of_an_ideal_solar_cell_0.5_μm_thick_by_direct_absorption_percent": 0.0}, "structure": {"cell": {"a": 3.011, "b": 4.275, "c": 6.062}, "sites": [["Mg", "1a", 0, 0, 0], ["Mg", "2t", 0.5, 0.5, 0.2457], ["Mn", "1c", 0, 0, 0.5], ["O", "1e", 0, 0.5, 0], ["O", "1g", 0, 0.5, 0.5], ["O", "2s", 0.5, 0, 0.2368]], "relaxed_in": "r²SCAN+U (U = 1.7 eV on Mn)", "starting_structure": "a calculated one from the Open Quantum Materials Database"}, "ground_state": {"method": "r²SCAN+U", "program": "dft", "energy_above_hull_meV_per_atom": 21, "magnetic_order": "antiferromagnetic"}, "notes_on_the_results": {"notes": ["Every transition is moved up by 0.83 eV, which makes the least direct gap 4.24 eV, as in HSE06. The band gap in HSE06 is 3.89 eV, and without phonons nothing is absorbed between the two.", "The transition across r²SCAN+U's least direct gap is forbidden or nearly so: its Kane energy 2|p|²/m is under 0.01 eV. The first transition at that point whose mean Kane energy is 1 eV or more lies 1.72 eV higher.", "Direct absorption that is under 1 per μm, but can still matter in a thick piece, begins at the least direct gap of 4.24 eV.", "Some polarisation reaches 1 per μm at 4.81 eV, and at 4.97 eV all of them do, a spread of 0.16 eV. By axis, it is first reached at 4.97 eV along a, 4.81 eV along b and 4.89 eV along c.", "Up to 11 eV, the mean ε₂, smoothed by 0.1 eV, has peaks of 0.60 at 5.6 eV, 2.3 at 6.9 eV, 2.3 at 7.3 eV and 3.1 at 8.7 eV."]}, "run_times": {"this_property": ["HSE06 single point with band energies (16 atoms, 45 k-points, bands at 5 k-points, spin-polarised): 32 s on 16 vCPUs (Intel Xeon).", "r²SCAN+U single point with independent-particle optics (16 atoms, 245 k-points, 118 bands, k·p interpolation between the k-points, spin-polarised): 70 s on 16 vCPUs (Intel Xeon).", "r²SCAN+U single point with independent-particle optics (16 atoms, 245 k-points, 1 k-point for the optics, 33 empty bands, spin-polarised): 16 s on 16 vCPUs (Intel Xeon).", "Together these used 31 vCPU-minutes."]}}